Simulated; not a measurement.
{"formula": "Rb2CeY2S6", "space_group": "C2/m", "property": "effective masses", "method": {"name": "r²SCAN+rVV10 without spin–orbit coupling or phonons, as the bare bands' conductivity masses, averaged over each edge's carriers at 300 K", "program": "The DFT code and BoltzTraP2 26.3.1"}, "notes": ["A carrier's mass is the harmonic mean over directions.", "The distance to the next band is the least at one k-point, among the states within 0.1 eV of the edge.", "A density-of-states mass gives the effective density of states at 300 K, and can lie under the conductivity mass where a band isn't parabolic.", "Values are capped at 50 mₑ. A heavier mass is only rough, and the interpolation's noise can make it far too light.", "Coordinates of k are in the reciprocal axes of the conventional cell.", "The remaining notes are on the crystal's structure and ground state.", "r²SCAN leaves the 4f electron of trivalent Ce at the Fermi level, which can make an insulator a metal. A partly filled 4f shell has several states in r²SCAN, and a calculation can end in one that is up to 0.1 eV per atom above the lowest.", "The gap in r²SCAN+rVV10 is typically 20 to 30% too narrow, by our tests."], "caution": "Some of these results are doubtful; see the notes after them.", "values": {"electron_mass_mₑ": "over 50", "electron_masses_by_direction_mₑ": {"along a": "over 50", "along b": "over 50", "normal to the ab plane": "over 50"}, "electron_density_of_states_mass_mₑ": 35, "effective_density_of_conduction_states_at_300_K_per_cm3": 5.3e+21, "conduction_bottom_at": "zone-boundary point k = (0.5, 0.5, −0.5)", "distance_to_the_next_conduction_band_eV": 0.15, "hole_mass_mₑ": 1.9, "hole_masses_by_direction_mₑ": {"at 4° from a": 1.2, "along b": 1.7, "at 4° from the normal to the ab plane": 7.7}, "hole_density_of_states_mass_mₑ": 5.4, "effective_density_of_valence_states_at_300_K_per_cm3": 3.1e+20, "valence_top_at": "Γ", "distance_to_the_next_valence_band_eV": 0.0}, "structure": {"cell": {"a": 6.962, "b": 12.065, "c": 8.08, "beta": 106.86}, "sites": [["Rb", "4g", 0, 0.1679, 0], ["Ce", "2c", 0, 0, 0.5], ["Y", "4h", 0, 0.3338, 0.5], ["S", "4i", 0.2665, 0, 0.3107], ["S", "8j", 0.2286, 0.1664, 0.6891]], "relaxed_in": "r²SCAN+rVV10", "starting_structure": "a calculated one from the Alexandria database"}, "ground_state": {"method": "r²SCAN+rVV10", "program": "dft", "energy_above_hull_meV_per_atom": 29, "magnetic_order": "none"}, "notes_on_the_results": {"notes": ["The conduction band comes within 0.02 eV of its bottom at the zone-boundary point k = (0, 1, 0) too.", "Electrons, whose edge lies at the zone-boundary point k = (0.5, 0.5, −0.5): 1900 mₑ along a, 2000 along b and 22000 normal to the ab plane, with a harmonic mean of 2800. Their band comes within 0.02 eV of that edge at the zone-boundary point k = (0, 1, 0), where the gap counts as direct. Their density-of-states mass, with all bands and valleys, is 35.3 mₑ. At the edge's own wavevector, the next band lies 0.16 eV higher. Among the states within 0.1 eV of the edge, that vertical distance falls to about 0.15 eV.", "The valence band comes within 0.02 eV of its top at the zone-boundary point k = (0, 1, 0) too.", "With spin–orbit coupling the conduction bottom is at Γ, so the electrons' masses may differ from these.", "The conduction band may be cerium's 4f, which r²SCAN misplaces.", "The remaining notes are on the crystal's structure and ground state.", "Its Ce comes out tetravalent, with no moment, which is doubtful in a compound without N, O, F or Cl: in our tests Ce was trivalent in all 30 such compounds that had a gap and a measured structure, though most of their formulas ask for that. So the real crystal, if it exists, may have moments on Ce, and then a narrower gap or none, whatever the method's usual error."], "on_the_method": {"known_error": "We have no test on bands as narrow as its electrons', whose masses depend strongly on the functional, and whose real carriers often hop as small polarons."}}, "run_times": {"this_property": ["r²SCAN+rVV10 single point with band energies, 6 runs (11 atoms, 30 k-points): from 7 s (bands at 80 k-points) to 27 s (bands at 320 k-points) on 16 vCPUs, summing to 85 s.", "BoltzTraP2, band interpolation and Boltzmann transport (11 atoms, 13 bands, 657 irreducible k-points): 48 s on 4 vCPUs (AMD EPYC).", "Together these used 26 vCPU-minutes."]}}